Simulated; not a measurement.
{"material": "amorphous SiO₂/largely crystalline HfO₂ with an oxide layer of Ge, at 3.6×10¹⁴ cations/cm²", "family": "thinner and thicker dipole layers between amorphous silica and largely crystalline hafnia", "design": {"dopant": "Ge", "codopant": null, "share": 50, "cations": 4}, "added_cations_1e14_per_cm2": {"Ge": 3.63}, "method": "Learned potentials made this structure. NEP89 quenched the two films, and PET-MAD relaxed them, and then, with every mass set to 25 u, melted the middle of the stack at 5000 K, held it at 3200 K for 4.5 ps, cooled it to 1400 K in 9 ps and then to 100 K, and relaxed it. r²SCAN at 500 eV (PAW, Γ point, dipole correction) then relaxed it for up to 12 steps, towards 0.12 eV/Å. Atoms tagged 0 stayed where the potentials put them, and those tagged 2 moved as one body. The undoped stacks' and crystalline oxides' values were calculated beforehand in the DFT code, with the same PAW files. A threshold shift is the vacuum step of a blank, which is the same stack with a layer of HfO₂, less this stack's. The blank's layer has as many cations as this one. What HSE06 adds to the blank is taken from a blank with eight. No cell was tested for whether bonds still join the silica to the hafnia.", "check_against_measurements": "At this dose the method failed its check. With La, Al and Y, mean shifts from the blank were 0.165 V off, where predicting no shift gives 0.166, though the three came out in the measured order. From the stack with no layer, which wasn't the check's zero, they were 0.05 V off. The measured values were interpolated or scaled from other doses, and the other elements and quantities are unchecked at this one. No measured shift was compared for Ge.", "limits": "There is no silicon channel, gate metal or fixed charge, and the layer was put at the interface by hand. The potentials have no explicit long-range electrostatics. PET-MAD's energies favour large dipoles more than r²SCAN's do, so it probably exaggerates differences between layers. The slab's free faces can set its gap. The melt's height is fixed by an assumed volume for each oxide, which the added thickness mostly repeats.", "note": "This is one small glass. Its step scatters from glass to glass by 0.6 to 1.2 V, depending on the layer, so only the mean of many is a prediction. A state's shares are as the DFT code divides it among the atoms, and another division would give other shares.", "zero_of_the_shifts": "The blank only adds HfO₂ to HfO₂, which should shift nothing, yet its vacuum step lies 0.21 ± 0.05 V from that of the stack with no layer, for an unknown cause. So the zero of these shifts is unsure by about that much, and those from the blank were mostly more negative than the measured ones.", "threshold_shift_of_all_cells_V": {"mean": 0.013, "standard_error": 0.075, "cells": 125, "mean_from_the_stack_with_no_layer": 0.232}, "r2SCAN": {"vacuum_step_hafnia_less_silica_eV": -1.373, "slab_gap_eV": 4.086, "highest_filled_state_shares": {"Si": 0.01, "O": 0.95, "Hf": 0.03, "Ge": 0.02}, "lowest_empty_state_shares": {"Si": 0.01, "O": 0.51, "Hf": 0.31, "Ge": 0.17}, "threshold_shift_V": -0.34, "largest_force_left_eV_per_angstrom": 0.077, "dopants": {"Ge": {"effective_coordination_number": 4.36, "oxygen_bond_angstrom": 1.803, "share_of_its_oxygens_on_Si": 0.21, "share_of_its_oxygens_on_Hf": 0.71}}, "Si_O_Si_bridges": 44, "oxygens_on_one_Si": 8, "O_O_bonds": 0}, "structure_from_the_learned_potentials": {"cell_angstrom": [10.5, 10.5, 28.0], "elements": "Si O Si O O O O Si Si Si O Si Si O O O O O Si O O O Si Si O O Si O O Si Si O Si O O O O O Si O O Si O O O O O Si Si O O O O Si Si O O O O O O Si Si O O O O Si O Si O O O Hf Hf O Hf Hf O Hf Hf O O O O O O O O O Hf Hf Hf O O O O O O O Hf Hf Hf Hf O O O O Hf O O O Hf O O Hf O O O O O Hf O O O O O Hf O O O O Hf O Hf Hf Hf Hf O O O O O Hf O Ge O Ge O Ge O Ge O O O O", "tags": "111110010000110110011101010101100001001110000101001011000001110010111011222111211211211111222111121211121212111112122212112122121112111112111221111111111111", "positions_angstrom": [[7.544, 6.94, 9.796], [3.191, 9.069, 14.65], [5.264, 8.001, 10.877], [2.827, 3.253, 11.558], [7.201, 0.367, 9.82], [4.228, 0.771, 6.004], [3.615, 0.023, 8.358], [10.493, 6.77, 10.16], [8.544, 1.323, 6.12], [1.654, 8.799, 6.624], [7.317, 7.693, 6.101], [6.32, 3.353, 6.156], [0.086, 4.716, 12.711], [9.761, 5.307, 13.988], [10.498, 6.438, 8.545], [5.195, 4.809, 12.082], [2.457, 6.864, 12.894], [3.289, 8.769, 6.455], [4.272, 9.977, 6.973], [6.686, 8.296, 10.133], [1.743, 3.6, 9.15], [0.211, 2.65, 15.975], [1.027, 1.058, 5.835], [5.511, 3.105, 9.109], [3.034, 5.487, 8.021], [7.237, 5.731, 10.815], [7.544, 6.204, 6.744], [1.2, 7.797, 10.586], [8.376, 9.32, 7.984], [6.612, 4.38, 11.446], [8.596, 2.727, 12.813], [3.107, 3.1, 7.13], [0.102, 6.146, 6.965], [7.594, 2.522, 5.571], [7.888, 10.376, 5.704], [8.133, 1.557, 11.876], [9.104, 5.886, 6.437], [1.35, 9.315, 8.166], [2.653, 2.58, 10.109], [9.523, 0.008, 10.179], [0.153, 5.634, 11.355], [2.081, 4.222, 7.665], [1.308, 1.248, 7.441], [0.946, 4.78, 6.658], [2.177, 1.953, 5.057], [3.014, 5.889, 10.706], [8.712, 1.345, 7.764], [7.191, 8.501, 13.213], [7.343, 9.203, 6.704], [6.665, 4.953, 6.163], [7.493, 3.9, 12.704], [1.139, 9.95, 5.577], [6.584, 3.175, 10.333], [3.949, 5.763, 9.313], [8.544, 0.18, 8.888], [5.803, 9.532, 7.096], [6.145, 2.661, 7.634], [0.892, 7.412, 6.316], [7.179, 6.339, 8.322], [9.984, 3.318, 12.223], [4.174, 2.317, 9.534], [8.162, 0.181, 11.149], [2.012, 0.276, 8.552], [4.918, 3.121, 5.319], [3.725, 8.517, 11.23], [10.025, 1.533, 5.475], [1.927, 1.099, 9.954], [2.559, 7.375, 11.351], [5.074, 4.663, 9.115], [3.613, 2.255, 5.83], [4.766, 7.121, 9.537], [9.031, 7.421, 10.226], [1.935, 9.638, 21.094], [8.941, 7.967, 22.224], [0.202, 5.53, 20.616], [8.901, 4.429, 16.94], [8.808, 2.587, 20.044], [8.531, 2.493, 16.124], [8.951, 4.541, 21.122], [3.424, 4.693, 12.865], [5.568, 7.958, 18.404], [7.192, 6.722, 22.352], [8.815, 2.129, 14.253], [7.189, 1.229, 19.863], [5.439, 1.575, 21.799], [1.965, 9.993, 17.572], [7.521, 8.749, 18.177], [9.181, 0.128, 16.57], [2.32, 7.258, 16.653], [5.038, 2.066, 17.907], [3.682, 0.239, 21.631], [7.183, 0.239, 21.643], [5.439, 7.975, 22.218], [3.61, 6.277, 18.517], [3.706, 3.66, 19.636], [8.302, 7.348, 13.481], [9.351, 2.23, 18.074], [3.694, 9.161, 22.934], [7.908, 9.545, 12.219], [8.942, 1.571, 21.815], [0.197, 0.497, 17.866], [1.924, 2.818, 14.969], [3.799, 0.372, 17.91], [3.702, 5.534, 20.615], [3.831, 3.477, 14.453], [1.941, 1.575, 21.797], [7.254, 6.176, 18.62], [1.93, 7.068, 20.418], [6.918, 5.421, 16.723], [3.632, 1.094, 19.806], [6.872, 1.333, 16.273], [6.911, 9.161, 14.65], [2.041, 2.663, 20.074], [5.452, 4.547, 21.111], [2.067, 4.423, 16.651], [0.181, 0.237, 21.642], [5.432, 7.067, 20.412], [3.691, 6.72, 22.355], [0.15, 5.969, 18.562], [0.187, 9.157, 22.943], [4.929, 4.585, 16.801], [7.271, 9.91, 16.413], [7.181, 9.16, 22.943], [3.249, 1.371, 16.125], [1.951, 4.545, 21.113], [0.192, 6.716, 22.361], [7.174, 3.701, 19.481], [7.207, 5.531, 20.614], [0.204, 3.624, 19.683], [3.788, 8.909, 18.914], [1.459, 4.285, 13.535], [5.441, 9.64, 21.082], [5.208, 2.541, 15.872], [0.024, 8.787, 18.47], [0.275, 3.92, 17.624], [9.085, 7.438, 18.332], [5.496, 2.624, 19.922], [1.938, 7.97, 22.223], [1.576, 2.136, 18.16], [5.387, 9.784, 17.284], [0.041, 0.899, 19.813], [8.944, 7.064, 20.416], [8.935, 9.634, 21.097], [2.039, 8.054, 18.482], [5.848, 7.918, 12.437], [2.348, 7.509, 14.754], [5.015, 0.948, 14.401], [3.422, 0.307, 14.544], [3.453, 6.068, 14.921], [3.435, 5.62, 16.746], [6.889, 3.726, 15.591], [9.516, 6.904, 14.651], [2.032, 1.151, 13.896], [0.557, 7.739, 14.681], [5.728, 7.044, 16.684], [8.695, 6.966, 16.247]]}, "structure_after_r2SCAN": {"cell_angstrom": [10.5, 10.5, 28.0], "elements": "Si O Si O O O O Si Si Si O Si Si O O O O O Si O O O Si Si O O Si O O Si Si O Si O O O O O Si O O Si O O O O O Si Si O O O O Si Si O O O O O O Si Si O O O O Si O Si O O O Hf Hf O Hf Hf O Hf Hf O O O O O O O O O Hf Hf Hf O O O O O O O Hf Hf Hf Hf O O O O Hf O O O Hf O O Hf O O O O O Hf O O O O O Hf O O O O Hf O Hf Hf Hf Hf O O O O O Hf O Ge O Ge O Ge O Ge O O O O", "tags": "111110010000110110011101010101100001001110000101001011000001110010111011222111211211211111222111121211121212111112122212112122121112111112111221111111111111", "positions_angstrom": [[7.456, 6.976, 9.789], [2.915, 8.949, 14.578], [5.137, 8.017, 10.779], [2.733, 3.227, 11.53], [7.123, 0.355, 9.708], [4.228, 0.771, 6.004], [3.615, 0.023, 8.358], [10.398, 6.776, 10.136], [8.544, 1.323, 6.12], [1.654, 8.799, 6.624], [7.317, 7.693, 6.101], [6.32, 3.353, 6.156], [-0.1, 4.644, 12.59], [9.552, 5.205, 13.864], [10.498, 6.438, 8.545], [5.052, 4.787, 12.086], [2.307, 6.843, 12.822], [3.289, 8.769, 6.455], [4.272, 9.977, 6.973], [6.579, 8.33, 10.073], [1.712, 3.588, 9.128], [-0.078, 2.476, 15.805], [1.027, 1.058, 5.835], [5.48, 3.116, 9.094], [3.034, 5.487, 8.021], [7.08, 5.803, 10.825], [7.544, 6.204, 6.744], [1.086, 7.802, 10.574], [8.376, 9.32, 7.984], [6.48, 4.432, 11.431], [8.401, 2.698, 12.694], [3.107, 3.1, 7.13], [0.102, 6.146, 6.965], [7.594, 2.522, 5.571], [7.888, 10.376, 5.704], [7.81, 1.563, 11.794], [9.104, 5.886, 6.437], [1.35, 9.315, 8.166], [2.615, 2.564, 10.084], [9.414, 0.019, 10.251], [0.028, 5.594, 11.276], [2.081, 4.222, 7.665], [1.308, 1.248, 7.441], [0.946, 4.78, 6.658], [2.177, 1.953, 5.057], [2.96, 5.906, 10.673], [8.712, 1.345, 7.764], [6.99, 8.429, 13.112], [7.343, 9.203, 6.704], [6.665, 4.953, 6.163], [7.376, 3.941, 12.673], [1.139, 9.95, 5.577], [6.541, 3.23, 10.314], [3.913, 5.771, 9.307], [8.544, 0.18, 8.888], [5.803, 9.532, 7.096], [6.145, 2.661, 7.634], [0.892, 7.412, 6.316], [7.179, 6.339, 8.322], [9.791, 3.252, 12.072], [4.146, 2.324, 9.524], [7.969, 0.173, 11.107], [2.012, 0.276, 8.552], [4.918, 3.121, 5.319], [3.599, 8.536, 11.135], [10.025, 1.533, 5.475], [1.901, 1.081, 9.952], [2.457, 7.381, 11.299], [5.042, 4.677, 9.119], [3.613, 2.255, 5.83], [4.676, 7.16, 9.436], [8.945, 7.44, 10.204], [1.55, 9.398, 20.906], [8.556, 7.726, 22.037], [-0.183, 5.29, 20.428], [8.57, 4.241, 16.764], [8.431, 2.344, 19.847], [8.206, 2.315, 15.944], [8.565, 4.3, 20.934], [3.264, 4.662, 12.842], [5.182, 7.752, 18.236], [6.807, 6.481, 22.164], [8.631, 2.021, 14.096], [6.813, 0.98, 19.674], [5.054, 1.334, 21.611], [1.59, 9.765, 17.381], [7.154, 8.532, 18.053], [8.845, -0.104, 16.396], [1.993, 7.07, 16.499], [4.664, 1.839, 17.744], [3.297, -0.002, 21.444], [6.798, -0.002, 21.455], [5.053, 7.734, 22.03], [3.252, 6.054, 18.358], [3.319, 3.424, 19.46], [8.128, 7.297, 13.312], [9.003, 2.014, 17.879], [3.308, 8.92, 22.747], [7.668, 9.56, 12.191], [8.557, 1.33, 21.627], [-0.16, 0.269, 17.685], [1.622, 2.658, 14.776], [3.411, 0.152, 17.729], [3.317, 5.293, 20.427], [3.55, 3.334, 14.359], [1.556, 1.334, 21.609], [6.9, 5.938, 18.434], [1.545, 6.827, 20.23], [6.575, 5.229, 16.535], [3.243, 0.856, 19.626], [6.561, 1.157, 16.146], [6.632, 8.98, 14.567], [1.652, 2.425, 19.9], [5.067, 4.307, 20.924], [1.756, 4.232, 16.5], [-0.204, -0.004, 21.454], [5.047, 6.826, 20.224], [3.306, 6.479, 22.167], [-0.194, 5.77, 18.384], [-0.198, 8.916, 22.755], [4.623, 4.385, 16.681], [6.925, 9.732, 16.321], [6.796, 8.919, 22.755], [2.904, 1.179, 15.943], [1.566, 4.304, 20.925], [-0.193, 6.475, 22.173], [6.792, 3.455, 19.295], [6.822, 5.29, 20.426], [-0.175, 3.404, 19.493], [3.394, 8.692, 18.754], [1.258, 4.21, 13.409], [5.055, 9.399, 20.895], [4.892, 2.342, 15.731], [-0.356, 8.588, 18.322], [-0.053, 3.722, 17.441], [8.721, 7.225, 18.166], [5.11, 2.39, 19.742], [1.552, 7.73, 22.035], [1.219, 1.907, 17.986], [5.024, 9.586, 17.151], [-0.34, 0.684, 19.634], [8.559, 6.823, 20.229], [8.55, 9.394, 20.909], [1.65, 7.841, 18.317], [5.667, 7.844, 12.331], [2.09, 7.384, 14.644], [4.73, 0.79, 14.247], [3.128, 0.168, 14.358], [3.194, 5.914, 14.809], [3.125, 5.412, 16.606], [6.558, 3.528, 15.41], [9.272, 6.797, 14.516], [1.767, 1.019, 13.66], [0.303, 7.64, 14.53], [5.374, 6.848, 16.518], [8.393, 6.8, 16.082]]}, "run_times": ["melt and quench of 2 cells with the learned potential PET-MAD, 64 runs (156 atoms): 2,518 to 5,607 s each on 4 vCPUs (AMD EPYC, Intel Xeon).", "r²SCAN relaxation, 128 runs (156 atoms): 89 to 1,239 s each on 16 vCPUs (AMD EPYC, Intel Xeon).", "HSE06 single point, 3 runs (156 atoms): 444 to 1,556 s each on 16 vCPUs (AMD EPYC, Intel Xeon)."]}